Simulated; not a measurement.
{"step": "ScI2* + H* → ScI* + HI*", "face": "ScSi(010)", "about": "Part of a network of reactions for the thermal atomic layer deposition of ScSi on itself. The slab was cut from the crystal at rev-vdW-DF2's lattice (a = 3.975, b = 9.870, c = 3.658 Å), and is 7.6 Å thick, with its lowest 50% of atoms held and Sc and Si outermost. In rev-vdW-DF2 it had the lowest surface energy of 26 endings of 9 low-index faces that aren't polar, each in its smallest cell, at chemical potentials midway between those of the film's equilibria with its two neighbouring solids. In rev-vdW-DF2's tests of this slab with Cl, CO and an adatom, a finer k-mesh than the energies' moved an energy of adsorption by up to 0.01 eV (0.6%), a wider cell (where the site was the same) by 0.007 eV (0.3%), and more held layers by 0.02 eV (1.1%), where the percentages are of those energies' mean size. Its low work function can bring the program's warning of density in the vacuum, but 7.5 Å more vacuum moved the energies of HN(CH₃)₂, CH₃ and Br by at most 0.001 eV (0.1% of their binding).", "method": "Plane-wave PAW DFT in our DFT code. rev-vdW-DF2 made the structures and vibrations, from starts that learned potentials proposed, and r²SCAN+rVV10, optB88-vdW and RPBE are single points on those structures. optB88-vdW is close kin to rev-vdW-DF2, so their agreement shows little, and RPBE has no dispersion, so it binds large fragments too weakly. A star marks what is adsorbed. Each fragment is alone in its cell on a clean face, where a film that grows is crowded and rough. Energies are electronic, with no zero-point energy unless they say so. The slab is Sc32Si32, with its lowest 32 atoms held, in a cell of 1.16 nm² by 25 Å, with a dipole correction. Its k-mesh is 2×2 shifted for structures and 3×3 for energies, which are extrapolated from a Gaussian smearing of 0.2 eV. Each energy had a search for lower electronic states. rev-vdW-DF2's also tested for a magnet, and the other methods have spin only where it found one. Wavenumbers are with the slab held still, so by the reduced mass the stretch of a bond to one of its atoms is too low, by up to about half where that atom is much the lighter. Reactants and products are each at their lowest found, and apart, from runs that aren't among those timed here. Atoms count as bonded within 1.22 times the sum of their covalent radii plus 0.1 Å, and hollows of different stacking aren't told apart.", "search": "The learned potential PET-MAD began 36 scans and 80 guesses with the bonds half made, and refined the lowest. DFT tried 1 of the lowest paths, and a lower one may exist. Moves between sites and conformers are taken to be faster than the step. One calculator jumped between all these structures, which is the likely cause of any warning on its trajectory's energy.", "known_errors": ["Against 15 barriers of small molecules on Ru, Rh, Ir and NiAl, derived from measurements (three are those of functionals that match molecular beams, one of them RPBE), the mean absolute error was 0.41 eV (46% of the mean size) in rev-vdW-DF2, 0.50 (55%) in r²SCAN+rVV10, 0.35 (39%) in optB88-vdW and 0.16 (18%) in RPBE. On average rev-vdW-DF2 put the 7 from the gas 0.56 eV (77%) too low, the 5 splittings on the surface 0.29 eV (31%) too low and the 3 recombinations 0.28 eV (22%) too high. In rev-vdW-DF2, 29 differences between them of over 0.2 eV (0.87 on average) were 58% off, and 86% had the right sign. So rev-vdW-DF2 missed our pass mark (0.2 eV and 25%, with differences under 50% off and 85% right in sign). RPBE met it. Trends between faces are barely tested. No measured case had a halogen, a precursor or a large ligand, or was on Mo or a silicide.", "In all 26 whole reactions that were checked against tabulated enthalpies (of metal halides, carbonyls and RuO₄), all four methods put the way from the gaseous precursor to the film too far uphill, by a mean 1.6 to 1.9 eV a molecule (47% to 57% of the mean size). Their spread doesn't show this error, and how it's shared among the steps is unknown.", "A random 162 steps were searched again on PET-MAD alone, about three times as hard and from another seed. In rev-vdW-DF2 its top was over 0.1 eV lower (about 14% of a typical barrier) in 24, and that much higher in 11. Only 10 of the lower ones were converged saddles that lead to the products, and those were at most 0.5 eV lower.", "As a test of the program alone, VASP made r²SCAN+rVV10 single points on the same structures for 1099 steps of smaller fragments without spin. Its barriers differed from our DFT code's by a mean 0.004 eV (0.6% of their mean size), and by at most 0.03."], "outcome": "On the lowest proposed path DFT found no saddle, and its products relaxed straight back to the reactants. The path may rise further, so the barrier is a lower bound for it. The top is no stationary point: DFT relaxed it with its reacting coordinates held where PET-MAD's path was highest, and with springs on any other bond within the adsorbate that was about to part.", "top_above_the_reactants_eV": {"r²SCAN+rVV10": 2.68, "optB88-vdW": 2.53, "RPBE": 2.58}, "reaction_energy_eV": {"rev-vdW-DF2": 3.03, "r²SCAN+rVV10": 3.3, "optB88-vdW": 3.13, "RPBE": 3.05, "range": "0.27 eV, 9% of their mean size (0.27 eV without RPBE)", "signs": "agree"}, "rates": {"about": "By transition-state theory, at kT/h over the highest in free energy of the top and the two sides, with no tunnelling, diffusion or count of equivalent paths. Where two fragments meet, a constant is per site, and is to be multiplied by both coverages. The adsorbate's atoms vibrate harmonically on a rigid slab, with imaginary modes and those under 50 cm⁻¹ raised to that, which understates the entropy of what is loosely bound.", "°C": [200, 300, 400], "forward": {"rev-vdW-DF2_zero_point_change_to_the_top_eV": -0.06, "rev-vdW-DF2_prefactor_over_the_top_at_300_°C_per_s": "1.6e+13", "log10_rate_constant_per_s": {"rev-vdW-DF2": [-18.6, -12.8, -8.8], "r²SCAN+rVV10": [-21.4, -15.2, -10.8], "optB88-vdW": [-19.7, -13.7, -9.6], "RPBE": [-18.8, -13.0, -9.0], "range": [2.8, 2.4, 2.0], "range_without_RPBE": [2.8, 2.4, 2.0]}}, "backward": "In every method its free energy only falls, so it's at the theory's ceiling of kT/h, about 1e13 per s."}, "in_rev-vdW-DF2": {"apart": {"ScI2*": "Sc to 4 Sc and 1 Si; I to 1 Sc (×2)", "H*": "H to 2 Sc", "ScI*": "Sc to 4 Sc and 1 Si; I to 1 Sc", "HI*": "I to 2 Sc"}, "along_the_path": {"before": {"eV_against_the_top_on_the_structures_mesh": -3.18, "parting_Sc1–I3_Å": 2.83, "forming_I3–H4_Å": 3.71, "bonded": "Sc to 3 Sc and 1 Si; I to 1 Sc (×2); H to 1 Sc"}, "top": {"eV_against_the_top_on_the_structures_mesh": 0.0, "parting_Sc1–I3_Å": 4.83, "forming_I3–H4_Å": 1.79, "bonded": "Sc to 4 Sc and 1 Si; I to 1 Sc; I to 2 Sc; H to 1 Sc"}}, "at_the_top": {"bonds_to_the_slab_Å": {"Sc1–Si(s)": [2.6], "Sc1–Sc(s)": [3.18, 3.34, 3.38, 3.59], "I2–Sc(s)": [2.97], "I3–Sc(s)": [2.86, 3.31], "H4–Sc(s)": [2.23]}, "own_bonds_Å": {"Sc1–I2": 2.81, "I3–H4": 1.79}, "bader_charge_e": -0.59, "bader_charges_e": {"Sc1": 0.91, "I2": -0.71, "I3": -0.34, "H4": -0.44}, "work_function_eV": {"clean": 2.93, "with_it": 3.61}, "d_band_centre_of_the_bonded_atoms_when_clean_eV": 1.38, "moment_of_the_cell_μB": 1.61, "largest_move_of_a_slab_atom_Å": 0.26, "wavenumbers_cm-1": "376i 51i 22 42 48 70 76 88 179 223 573 938", "structure_Å": "Sc1 0.00 0.00 2.12; I2 -2.65 0.02 3.05; I3 4.39 1.96 2.66; H4 2.83 1.15 2.33; Si(s) 0.05 0.27 -0.47; Sc(s) 0.29 -2.41 0.06; Sc(s) -0.16 2.93 0.05; Sc(s) 2.78 0.37 0.24; Sc(s) -2.64 0.26 0.09; Sc(s) 5.21 2.94 0.10"}}, "notes": ["In rev-vdW-DF2, r²SCAN+rVV10, optB88-vdW, RPBE the top lies below the reactants or the products, so the barrier is only the rise to the higher of those."], "notes_on_the_results": {"doubts": ["The minimum just before the top, with the reactants side by side, lies 0.73 eV below them apart, so the barrier from there is that much higher."]}, "run_times": ["a search for a fragment's poses with the learned potential PET-MAD (67 atoms): 207 s on 16 vCPUs (AMD EPYC).", "a search for a step's saddles with the learned potential PET-MAD (68 atoms): 727 s on 16 vCPUs (AMD EPYC).", "rev-vdW-DF2 search for a saddle and its ends in our DFT code, with the learned potential PET-MAD choosing the steps (68 atoms): 1,602 s on 16 vCPUs (AMD EPYC).", "rev-vdW-DF2 relaxation of a slab in our DFT code (64 atoms): 66 s on 16 vCPUs (Intel Xeon).", "rev-vdW-DF2 single point on a slab in our DFT code, with a search for lower electronic states, 3 runs (64 to 68 atoms): 26 to 539 s each on 16 vCPUs (AMD EPYC, Intel Xeon).", "r²SCAN+rVV10 single point on a slab in our DFT code, with a search for lower electronic states, 2 runs (64 to 68 atoms): 99 to 264 s each on 16 vCPUs (AMD EPYC).", "optB88-vdW single point on a slab in our DFT code, with a search for lower electronic states, 2 runs (64 to 68 atoms): 34 to 383 s each on 16 vCPUs (AMD EPYC, Intel Xeon).", "RPBE single point on a slab in our DFT code, with a search for lower electronic states, 2 runs (64 to 68 atoms): 48 to 316 s each on 16 vCPUs (AMD EPYC, Intel Xeon).", "rev-vdW-DF2 force constants of an adsorbate by finite differences in our DFT code (68 atoms): 819 s on 16 vCPUs (Intel Xeon)."]}